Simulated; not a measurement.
{"formula": "KLiB2Br8", "space_group": "R-3", "property": "relaxed structure and formation energy", "method": {"name": "r²SCAN+rVV10", "program": "dft"}, "notes": ["A learned potential took the relaxation's first steps, and DFT finished it. No distortion of lower symmetry was looked for, except any that an order of spins or orbitals brings, so the crystal may be unstable against one.", "The hull is built from a list of measured and predicted phases of these elements, in the same method. Most of those were relaxed by a learned potential and then loosely by DFT, which in a few left the potential's cell as it was.", "A label such as Br1 counts that element's sites, in the structure's order.", "Our list of phases has no other structure of this formula, so none was compared.", "The gap of a halide in r²SCAN+rVV10 is typically 25 to 35% too narrow, by our tests."], "structure": {"cell": {"a": 6.285, "c": 27.306}, "sites": [["K", "3a", 0, 0, 0], ["Li", "3b", 0, 0, 0.5], ["B", "6c", 0, 0, 0.2509], ["Br", "6c", 0, 0, 0.3246], ["Br", "18f", 0.0089, 0.3107, 0.7727]], "relaxed_in": "r²SCAN+rVV10", "before_relaxation": {"source": "a calculated one from the Alexandria database", "space_group": "R-3", "cell": {"a": 6.45, "c": 28.975}, "sites": [["K", "3a", 0, 0, 0], ["Li", "3b", 0, 0, 0.5], ["B", "6c", 0, 0, 0.2482], ["Br", "6c", 0, 0, 0.3183], ["Br", "18f", 0.0049, 0.3026, 0.7739]]}}, "values": {"formation_energy_eV_per_atom": -0.987, "energy_above_hull_meV_per_atom": 17, "cohesive_energy_eV_per_atom": 3.24, "band_gap_eV": 5.11, "gap_is_direct": false, "least_direct_gap_eV": 5.12, "density_g_per_cm3": 3.77, "volume_Å3_per_atom": 25.95, "magnetic_order": "none", "dimensions_of_bonding": 3, "is_polar": false, "nearest_neighbours_Å": {"B–Br": 2.01, "Li–Br": 2.77, "K–Br": 3.6}, "neighbours": {"K": "12 Br (6 at 3.60 and 6 at 3.64 Å) [KBr₁₂ cuboctahedron]", "Li": "6 Br at 2.77 Å [LiBr₆ octahedron]", "B": "4 Br (1 at 2.01 and 3 at 2.03 Å)", "Br1": "1 B at 2.01 Å and 3 K at 3.64 Å", "Br2": "1 B at 2.03 Å, 1 Li at 2.77 Å and 1 K at 3.60 Å"}, "lowest_mixture_of_other_formulas": [{"formula": "KBBr4", "space_group": "R3c", "share_of_atoms": 0.5, "formation_energy_eV_per_atom": -1.06, "structure_is_by_analogy": true}, {"formula": "BBr3", "space_group": "P6_3/m", "share_of_atoms": 0.333, "formation_energy_eV_per_atom": -0.555, "structure_is_from": "the Materials Project"}, {"formula": "LiBr", "space_group": "Fm-3m", "share_of_atoms": 0.167, "formation_energy_eV_per_atom": -1.736, "structure_is_from": "the Materials Project"}], "energy_above_that_mixture_meV_per_atom": 17}, "notes_on_the_results": {"notes": ["Through its 6 Br, Li shares corners with 6 B. Through its 4 Br, B shares corners with 3 Li. That count leaves out K.", "The formation energy is relative to bcc K, bcc Li, α-rhombohedral B and solid Br₂.", "No moments survive from a start with parallel spins.", "The band gap is indirect, from a point near k = (0.19, 0.39, 0.79) to a point near k = (0.62, −0.31, 1.29). At their nearest, the two edges' k-points lie 0.13 Å⁻¹ apart. The least direct gap lies at a point near k = (0.61, −0.33, 1.31). Here k is in the reciprocal axes of the conventional cell."], "on_the_method": {"known_error": "On compounds with a large volume per atom in our tests, it missed measured formation enthalpies by 0.06 eV per atom and volumes by 1.7% on average. Its competing phases and elements may have used any of our builds. Put on one zero, their energies agreed within 0.13 meV per atom in nine of ten, but about one magnetic run in fifty ended in another state."}}, "run_times": {"relaxation_and_ground_state": ["The learned potential PET-MAD, first guess at the structure, which DFT may not use (12 atoms): 10 s on 4 vCPUs (Intel Xeon).", "r²SCAN+rVV10 single point (12 atoms, 32 k-points, spin-polarised): 14 s on 4 vCPUs (Intel Xeon).", "r²SCAN+rVV10 single point (12 atoms, 196 k-points): 5 s on 16 vCPUs (Intel Xeon).", "r²SCAN+rVV10 relaxation (12 atoms, 32 k-points, 5 steps): 9 s on 16 vCPUs (Intel Xeon).", "r²SCAN+rVV10 single point with band energies, 2 runs (12 atoms, 32 k-points): 6 s (bands at 52 k-points) and 8 s (bands at 39 k-points) on 16 vCPUs (Intel Xeon).", "r²SCAN+rVV10 single point with band energies (12 atoms, 32 k-points, bands at 30 k-points): 14 s on 4 vCPUs (Intel Xeon).", "Together these used 10 vCPU-minutes."]}}